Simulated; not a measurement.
{"formula": "Zr2NiPAs", "space_group": "P6_3/mmc", "property": "random alloy", "of": {"alloy": "Zr2Ni(P1-xAsx)2", "x": 0.5}, "method": {"name": "r²SCAN on a special quasirandom cell of 60 atoms, at 0 K and without the entropy of mixing", "program": "The DFT code, and icet 4.0 for the arrangement", "known_error": "We have no test on such alloys, and in our tests on eight alloys of two metals, the mixing energy missed the measured or fitted one by 17 meV per atom on average, and by 48 in Cu–Au."}, "notes": ["Neither end member was found to have moments, and the cell was calculated without spin.", "The distances are means over each shared site's 3 or 6 nearest atoms.", "P is spread evenly over 2 kinds of site, though real atoms may prefer one."], "structure": {"cell": {"a": 3.832, "c": 13.193}, "sites": [["Zr", "4f", "1/3", "2/3", 0.611], ["Ni", "2b", 0, 0, 0.25], [{"P": 0.5, "As": 0.5}, "2a", 0, 0, 0], [{"P": 0.5, "As": 0.5}, "2c", "1/3", "2/3", 0.25]], "relaxed_in": "r²SCAN", "starting_structure": "one between the relaxed Zr2NiP2 and Zr2NiAs2, both begun in the structure of Zr2NiP2, which is a calculated one from the Materials Project"}, "values": {"mixing_energy_meV_per_atom": 3.5, "interaction_parameter_eV_per_shared_site": 0.035, "formation_energy_eV_per_atom": -1.277, "density_g_per_cm3": 6.87, "volume_Å3_per_atom": 16.78, "volume_above_vegards_law_percent": 0.0, "mean_nearest_neighbour_distances_Å": {"Zr–P": 2.62, "Zr–As": 2.69, "Ni–P": 2.17, "Ni–As": 2.26}}, "ground_state": {"method": "r²SCAN", "program": "dft", "energy_above_hull_meV_per_atom": 7}, "notes_on_the_results": {"notes": ["Among measured and predicted phases the hull is of ZrNiP (P6_3/mmc) and ZrAs (P6_3/mmc), and lies 4 meV per atom below the end members in this structure, from which the mixing energy is taken.", "The mixing energy takes the end members on the cell's own k-points, and would be 3.6 meV per atom with them on their usual meshes. In our tests on small cells of metals, the k-points left errors of up to 4 meV per atom in the mixing energy.", "The structure is the supercell's average, in Zr2NiP2's symmetry, and the atoms lie up to 0.13 Å from its sites. A learned potential took the relaxation's first steps, and DFT finished it.", "The formation energy is relative to ω-Zr (lower in r²SCAN than its usual form), ferromagnetic fcc Ni, black As (not its usual form) and black P (measured enthalpies usually start from red P or else from white P, which lies higher)."]}, "run_times": {"this_property": ["r²SCAN single point, 5 runs (10 atoms): from 7 s (300 k-points, light settings) to 12 s (676 k-points) on 4 vCPUs (AMD EPYC), summing to 48 s.", "r²SCAN relaxation (10 atoms, 300 k-points, 5 steps): 14 s on 4 vCPUs (AMD EPYC).", "r²SCAN single point with band energies (10 atoms, 363 k-points, bands at 124 k-points): 6 s on 16 vCPUs (AMD EPYC).", "The learned potential PET-OMat, first guess at the structure, which DFT may not use (10 atoms): 10 s on 4 vCPUs (AMD EPYC).", "r²SCAN single point, 7 runs (10 atoms): from 7 s (243 k-points, light settings) to 69 s (600 k-points) on 4 vCPUs (AMD EPYC), summing to 2.9 min.", "r²SCAN single point (60 atoms, 100 k-points): 3.3 min on 16 vCPUs (AMD EPYC).", "r²SCAN relaxation, 2 runs (5 steps): 6 s (10 atoms, 300 k-points) and 4.5 min (60 atoms, 60 k-points) on 16 vCPUs (AMD EPYC).", "r²SCAN single point with band energies, 2 runs (10 atoms, 300 k-points): 9 s (bands at 123 k-points) and 12 s (bands at 360 k-points) on 16 vCPUs (AMD EPYC).", "r²SCAN single point with band energies, 2 runs (10 atoms, 300 k-points): 10 s (bands at 12 k-points) and 15 s (bands at 34 k-points) on 4 vCPUs (AMD EPYC).", "The learned potential PET-MAD, relaxations of the shaken end members, with the choice of their supercell, 2 runs: 54 s (60 atoms) and 58 s (120 atoms) on 4 vCPUs (AMD EPYC).", "HSE06 single point with band energies, 2 runs (10 atoms, 98 k-points, bands at 5 k-points): 27 to 33 s each on 16 vCPUs (AMD EPYC).", "icet and the learned potential PET-MAD, search for a special quasirandom structure, and its relaxation to start DFT from (60 atoms): 60 s on 4 vCPUs (AMD EPYC).", "Together these used 3.0 vCPU-hours.", "Its runs, timed or not, include those on its pure end members."]}}